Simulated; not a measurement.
{"formula": "Y6C3OS2", "space_group": "C2/m", "property": "orbital make-up of the electronic states", "method": {"name": "r²SCAN, with Löwdin's projections of the states", "program": "our DFT code", "known_error": "In our tests on 61 crystals, our DFT code and VASP agreed within 0.05 eV on a centre and 1 point on a share nine times in ten, but another choice of orbitals often changes a share by 10 to 60% of itself, and typically moves a centre by 0.1 eV, or by 0.3 for an early metal's d and 0.7 for a metal's p."}, "notes": ["Our DFT code projects the states on free atoms' orbitals, made orthogonal by Löwdin's method, and our own script averages over energy, so counts and shares are approximate.", "A shell's centre is the mean energy of the middle 80% of its filled states, over all its element's atoms, and its marks are the means around their 10% and 90% points. Its count includes its share of the bonds, so a formally empty shell has one too.", "What a shell has below the lowest energy that is counted, as in the 2s bands of N, O and F, is left out, so its count can be short.", "Energies are from the Fermi level, and states are counted down to −12 eV. A shell may have gaps between its marks, so its centre is a mean and needn't be a level. Weight in a distant band can pull a mark far out, and the centre too.", "Densities of states are of both spins, and are converged to about 5%, except beside narrow peaks and in dips. Those at the Fermi level are averaged over about 0.1 eV, so beside a steep edge they take in its tail.", "The rest of the states lies in shells that aren't named, such as most elements' outer s, or in no orbital, as between the atoms. Most metals' empty p shells aren't projected on, so their neighbours' counts and shares take in part of that weight.", "The d shell of Y is wide enough to take in part of the neighbours' states, so its weight in the filled states and at the Fermi level can be too high."], "caution": "The crystal's structure or ground state is in some doubt; see the notes after the results.", "structure": {"cell": {"a": 16.231, "b": 3.662, "c": 7.475, "beta": 104.62}, "sites": [["Y", "4i", 0.1558, 0, 0.1048], ["Y", "4i", 0.1683, 0, 0.5591], ["Y", "4i", 0.4929, 0, 0.7526], ["C", "2a", 0, 0, 0], ["C", "4i", 0.3364, 0, 0.6625], ["O", "2c", 0, 0, 0.5], ["S", "4i", 0.3331, 0, 0.1668]], "relaxed_in": "r²SCAN", "starting_structure": "a calculated one from the Alexandria database"}, "values": {"filled_shells": {"Y 4d": {"electrons_per_atom": 1.7, "centre_eV": -2.4, "lower_mark_eV": -7.2, "upper_mark_eV": -0.6}, "C 2p": {"electrons_per_atom": 3.4, "centre_eV": -1.04, "lower_mark_eV": -1.8, "upper_mark_eV": -0.5}, "O 2p": {"electrons_per_atom": 5.0, "centre_eV": -3.69, "lower_mark_eV": -4.3, "upper_mark_eV": -2.9}, "S 3p": {"electrons_per_atom": 4.7, "centre_eV": -3.98, "lower_mark_eV": -4.9, "upper_mark_eV": -2.5}}, "states_at_the_fermi_level_per_eV_per_atom": 0.014, "mean_states_per_eV_per_atom_in_ranges_from_the_fermi_level": {"−1.5 to 0 eV": 0.79, "−0.3 to 0 eV": 0.093, "0 to 0.3 eV": 0.018, "0 to 1.5 eV": 0.11}, "shares_at_the_fermi_level_percent": {"C 2p": 51, "Y 4d": 38, "S 3p": 5, "O 2p": 4, "the rest": 2}, "states_at_the_fermi_level_per_eV_per_atom_of_its_element": {"Y 4d": 0.011, "C 2p": 0.028, "O 2p": 0.007, "S 3p": 0.004}}, "ground_state": {"method": "r²SCAN", "program": "our DFT code", "energy_above_hull_meV_per_atom": 64, "magnetic_order": "none"}, "notes_on_the_results": {"notes": ["Within 1.5 eV of the Fermi level the density of states, per eV and atom and averaged over about 0.1 eV, is highest (1.49) at −0.80 eV. It stays above half of that from −1.23 to −0.48 eV. Within 1.5 eV of the Fermi level it is lowest (0.008) at +0.05 eV.", "The remaining notes are on the crystal's structure and ground state.", "The ground state's bands, in r²SCAN, touch or overlap only slightly, and that functional can close a real gap."]}, "run_times": {"this_property": ["Our DFT code, r²SCAN single point with density of states (12 atoms, 256 k-points, 2,916-point k-mesh for the density of states): 55 s on 16 vCPUs (AMD EPYC)."]}}